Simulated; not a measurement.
{"step": "Zr(C2H4)Cl3* → ZrCl3* + C2H4*", "face": "D0₂₃-ZrAl₃(110)", "about": "Part of a network of reactions for the thermal atomic layer deposition of ZrAl3 on itself. The slab was cut from the crystal at rev-vdW-DF2's lattice (a = 4.007, c = 17.296 Å), and is 8.6 Å thick, with its lowest 57% of atoms held and Al outermost. In rev-vdW-DF2 it had the lowest surface energy of 26 endings of 5 low-index faces that aren't polar, each in its smallest cell, at chemical potentials midway between those of the film's equilibria with its two neighbouring solids. In rev-vdW-DF2's tests of this slab with Cl, CO and an adatom, a finer k-mesh than the energies' moved an energy of adsorption by up to 0.03 eV (1.9%), a wider cell (where the site was the same) by 0.01 eV (0.7%), and more held layers by 0.05 eV (3.6%), where the percentages are of those energies' mean size. The film is taken to be this form of the crystal, though it may grow in another, or be amorphous.", "method": "Plane-wave PAW DFT in our DFT code. rev-vdW-DF2 made the structures and vibrations, from starts that learned potentials proposed, and r²SCAN+rVV10, optB88-vdW and RPBE are single points on those structures. optB88-vdW is close kin to rev-vdW-DF2, so their agreement shows little, and RPBE has no dispersion, so it binds large fragments too weakly. A star marks what is adsorbed. Each fragment is alone in its cell on a clean face, where a film that grows is crowded and rough. Energies are electronic, with no zero-point energy unless they say so. The slab is Al66Zr18, with its lowest 48 atoms held, in a cell of 1.47 nm² by 25 Å, with a dipole correction. Its k-mesh is 2×2 shifted for structures and 3×3 shifted for energies, which are extrapolated from a Gaussian smearing of 0.2 eV. Each energy had a search for lower electronic states. rev-vdW-DF2's also tested for a magnet, and the other methods have spin only where it found one. Wavenumbers are with the slab held still, so by the reduced mass the stretch of a bond to one of its atoms is too low, by up to about half where that atom is much the lighter. Reactants and products are each at their lowest found, and apart, from runs that aren't among those timed here. Atoms count as bonded within 1.22 times the sum of their covalent radii plus 0.1 Å, and hollows of different stacking aren't told apart.", "search": "The learned potential PET-MAD began 64 scans, and refined the lowest, which it also tried at 24 other places. Another learned potential climbed from 32 copies of the lowest tops. DFT tried 3 of the lowest paths, and a lower one may exist. Moves between sites and conformers are taken to be faster than the step. One calculator jumped between all these structures, which is the likely cause of any warning on its trajectory's energy.", "known_errors": ["Against 15 barriers of small molecules on Ru, Rh, Ir and NiAl, derived from measurements (three are those of functionals that match molecular beams, one of them RPBE), the mean absolute error was 0.41 eV (46% of the mean size) in rev-vdW-DF2, 0.50 (55%) in r²SCAN+rVV10, 0.35 (39%) in optB88-vdW and 0.16 (18%) in RPBE. On average rev-vdW-DF2 put the 7 from the gas 0.56 eV (77%) too low, the 5 splittings on the surface 0.29 eV (31%) too low and the 3 recombinations 0.28 eV (22%) too high. In rev-vdW-DF2, 29 differences between them of over 0.2 eV (0.87 on average) were 58% off, and 86% had the right sign. So rev-vdW-DF2 missed our pass mark (0.2 eV and 25%, with differences under 50% off and 85% right in sign). RPBE met it. Trends between faces are barely tested. No measured case had a halogen, a precursor or a large ligand, or was on Mo or a silicide.", "In all 26 whole reactions that were checked against tabulated enthalpies (of metal halides, carbonyls and RuO₄), all four methods put the way from the gaseous precursor to the film too far uphill, by a mean 1.6 to 1.9 eV a molecule (47% to 57% of the mean size). Their spread doesn't show this error, and how it's shared among the steps is unknown.", "A random 162 steps were searched again on PET-MAD alone, about three times as hard and from another seed. In rev-vdW-DF2 its top was over 0.1 eV lower (about 14% of a typical barrier) in 24, and that much higher in 11. Only 10 of the lower ones were converged saddles that lead to the products, and those were at most 0.5 eV lower.", "As a test of the program alone, VASP made r²SCAN+rVV10 single points on the same structures for 1099 steps of smaller fragments without spin. Its barriers differed from our DFT code's by a mean 0.004 eV (0.6% of their mean size), and by at most 0.03."], "outcome": "The top is a saddle that was converged on DFT's forces, with a negative curvature along its mode. DFT relaxations from its two sides gave the structures before and after it. Those could stop at 0.05 eV/Å, so either may be a shelf and no true minimum.", "top_above_the_reactants_eV": {"r²SCAN+rVV10": 1.24, "RPBE": 1.1}, "reaction_energy_eV": {"rev-vdW-DF2": 0.56, "r²SCAN+rVV10": 0.71, "optB88-vdW": 0.52, "RPBE": 0.35, "range": "0.36 eV, 67% of their mean size (0.19 eV without RPBE)", "signs": "agree"}, "rates": {"about": "By transition-state theory, at kT/h over the highest in free energy of the top and the two sides, with no tunnelling, diffusion or count of equivalent paths. Where two fragments meet, a constant is per site, and is to be multiplied by both coverages. The adsorbate's atoms vibrate harmonically on a rigid slab, with imaginary modes and those under 50 cm⁻¹ raised to that, which understates the entropy of what is loosely bound.", "°C": [200, 300, 400], "forward": {"rev-vdW-DF2_zero_point_change_to_the_top_eV": -0.03, "rev-vdW-DF2_prefactor_over_the_top_at_300_°C_per_s": "1.5e+13", "log10_rate_constant_per_s": {"rev-vdW-DF2": [1.5, 3.5, 5.0], "r²SCAN+rVV10": [0.3, 2.5, 4.2], "optB88-vdW": [1.5, 3.5, 5.0], "RPBE": [1.7, 3.7, 5.1], "range": [1.4, 1.2, 0.9], "range_without_RPBE": [1.2, 1.0, 0.8]}}, "backward": {"rev-vdW-DF2_zero_point_change_to_the_top_eV": -0.03, "rev-vdW-DF2_prefactor_over_the_top_at_300_°C_per_s": "2.3e+12", "log10_rate_constant_per_s": {"rev-vdW-DF2": [6.6, 7.6, 8.3], "r²SCAN+rVV10": [7.0, 8.0, 8.6], "optB88-vdW": [6.3, 7.3, 8.1], "RPBE": [4.6, 6.0, 6.9], "range": [2.4, 2.0, 1.7], "range_without_RPBE": [0.7, 0.7, 0.5]}}}, "in_rev-vdW-DF2": {"apart": {"Zr(C2H4)Cl3*": "Zr to 4 Al and 1 Zr; C to 1 Al (×2); Cl to 1 Al (×3)", "ZrCl3*": "Zr to 4 Al and 1 Zr; Cl to 1 Al (×3)", "C2H4*": "C to 1 Al (×2)"}, "along_the_path": {"before": {"eV_against_the_top_on_the_structures_mesh": -0.88, "parting_Zr1–C5_Å": 2.49, "bonded": "Zr to 4 Al and 1 Zr; C to 1 Al (×2); Cl to 1 Al (×3)"}, "top": {"eV_against_the_top_on_the_structures_mesh": 0.0, "parting_Zr1–C5_Å": 3.8, "bonded": "Zr to 4 Al and 1 Zr; C to 1 Al (×2); Cl to 1 Al (×3)"}, "after": {"eV_against_the_top_on_the_structures_mesh": 0.0, "parting_Zr1–C5_Å": 3.94, "bonded": "Zr to 4 Al and 1 Zr; C to 1 Al (×2); H to 1 Zr; Cl to 1 Al (×3)"}}, "at_the_top": {"bonds_to_the_slab_Å": {"Zr1–Zr(s)": [2.98], "Zr1–Al(s)": [3.07, 3.1, 3.12, 3.13], "C2–Al(s)": [1.99], "C5–Al(s)": [2.04], "Cl8–Al(s)": [2.46], "Cl9–Al(s)": [2.62], "Cl10–Al(s)": [2.53]}, "own_bonds_Å": {"C2–C5": 1.53, "Zr1–Cl8": 2.48, "Zr1–Cl9": 2.44, "Zr1–Cl10": 2.47}, "bader_charge_e": -2.16, "bader_charges_e": {"Zr1": 1.43, "C2": -0.63, "C5": -0.68, "Cl8": -0.74, "Cl9": -0.71, "Cl10": -0.74}, "work_function_eV": {"clean": 4.21, "with_it": 4.27}, "d_band_centre_of_the_bonded_atoms_when_clean_eV": 1.24, "largest_move_of_a_slab_atom_Å": 0.38, "wavenumbers_cm-1": "66i 52 59 64 85 98 108 119 132 160 168 226 283 287 325 417 472 550 633 913 964 977 1108 1162 1368 1387 2596 2875 2903 2971", "structure_Å": "Zr1 0.00 0.00 1.55; C2 0.97 4.21 1.71; H3 1.54 3.40 2.20; H4 0.96 5.08 2.38; C5 -0.45 3.77 1.32; H6 -1.02 4.68 0.97; H7 -1.10 3.40 2.14; Cl8 0.04 -2.33 2.38; Cl9 2.23 0.49 2.39; Cl10 -2.29 0.57 2.29; Zr(s) 0.15 -0.07 -1.42; Al(s) 2.65 -0.47 -0.02; Al(s) 0.69 -2.57 0.01; Al(s) -2.54 0.48 -0.23; Al(s) -0.52 2.47 -0.26; Al(s) 1.80 4.64 -0.05"}}, "run_times": ["a search for a fragment's poses with the learned potential PET-MAD (94 atoms): 1,093 s on 16 vCPUs (Intel Xeon).", "a search for a step's saddles with the learned potential PET-MAD (94 atoms): 3,414 s on 16 vCPUs (AMD EPYC).", "rev-vdW-DF2 search for a saddle and its ends in our DFT code, with the learned potential PET-MAD choosing the steps, 2 runs (94 atoms): 733 to 1,024 s each on 16 vCPUs (AMD EPYC, Intel Xeon).", "rev-vdW-DF2 relaxation of a slab in our DFT code (84 atoms): 34 s on 16 vCPUs (Intel Xeon).", "rev-vdW-DF2 single point on a slab in our DFT code, with a search for lower electronic states, 3 runs (84 to 94 atoms): 63 to 343 s each on 16 vCPUs (AMD EPYC, Intel Xeon).", "r²SCAN+rVV10 single point on a slab in our DFT code, with a search for lower electronic states, 2 runs (84 to 94 atoms): 99 to 139 s each on 16 vCPUs (AMD EPYC).", "optB88-vdW single point on a slab in our DFT code, with a search for lower electronic states, 2 runs (84 to 94 atoms): 46 to 56 s each on 16 vCPUs (AMD EPYC).", "RPBE single point on a slab in our DFT code, with a search for lower electronic states, 2 runs (84 to 94 atoms): 31 to 37 s each on 16 vCPUs (AMD EPYC, Intel Xeon).", "searches for saddles and their ends with a learned potential, and not DFT (94 atoms): 32 s on one shared H100.", "rev-vdW-DF2 force constants of an adsorbate by finite differences in our DFT code, 2 runs (94 atoms): 329 to 1,111 s each on 16 vCPUs (AMD EPYC, Intel Xeon)."]}